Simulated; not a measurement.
{"formula": "KNa2HfF8", "space_group": "P2/m", "property": "refractive index and optical absorption", "method": {"name": "r²SCAN by independent particles, moved to HSE06's gap, without excitons, local fields, phonons or spin–orbit coupling", "program": "dft", "known_error": "We have no test on magnets, and in our tests on 54 other crystals with direct gaps over 1.2 eV, it missed the refractive index measured below the gap by 3% on average."}, "notes": ["In a magnet one shift for all transitions is crude, and those within an ion's own shell, which colour many such crystals, are missing.", "The onsets share the error of HSE06's gap. We have no test on such magnets, and in our tests on 44 magnetic insulators of 3d metals HSE06 missed the measured gap by 0.7 eV on average.", "The remaining notes are on the crystal's structure and ground state.", "Where the moments lie on non-metals, the gap in r²SCAN can be far narrower than a hybrid functional's.", "r²SCAN can choose the wrong magnetic order, or give one to a crystal that really has none."], "caution": "Some of these results are doubtful; see the notes after them.", "structure": {"cell": {"a": 4.716, "b": 7.47, "c": 5.251, "beta": 90.14}, "sites": [["K", "1a", 0, 0, 0], ["Na", "2l", 0.5, 0.2693, 0.5], ["Hf", "1b", 0, 0.5, 0], ["F", "2m", 0.2093, 0, 0.5309], ["F", "2n", 0.2473, 0.5, 0.689], ["F", "4o", 0.2349, 0.3035, 0.1513]], "relaxed_in": "r²SCAN", "starting_structure": "a calculated one from the Alexandria database"}, "values": {"refractive_index_at_long_wavelengths": 1.43, "electronic_permittivity": 2.05, "refractive_index_at_589_nm": 1.45, "refractive_index_at_589_nm_by_polarisation": {"at 6° from c": 1.38, "along b": 1.39, "nearly perpendicular to the bc plane": 1.58}, "birefringence_at_long_wavelengths": 0.159, "birefringence_at_589_nm": 0.197, "abbe_number": 28, "onset_of_direct_absorption_at_1_per_μm_eV": 4.23, "onset_above_band_gap_eV": 0.0, "onset_of_direct_absorption_at_10_per_μm_eV": 4.51, "direct_absorption_at_589_nm_per_μm": 0, "efficiency_of_an_ideal_solar_cell_0.5_μm_thick_by_direct_absorption_percent": 0.0}, "ground_state": {"method": "r²SCAN", "program": "dft", "energy_above_hull_meV_per_atom": 50, "magnetic_order": "antiferromagnetic"}, "notes_on_the_results": {"notes": ["Every transition is moved up by 1.81 eV, which makes the least direct gap 4.23 eV, as in HSE06. That is also its band gap.", "The transition across r²SCAN's least direct gap is weak: its Kane energy 2|p|²/m is 0.08 eV, as a mean over polarisations. No transition at that point up to 3.0 eV higher has a mean Kane energy of 1 eV.", "Some polarisation reaches 1 per μm at 4.23 eV, but from 7.66 to 9.78 eV none does, and only at 10.13 eV do they all. The first polarisation lies along a and the last along b, 90° apart. In between, the strongest absorption falls back to 0.00 per μm, at 7.21 eV.", "Up to 11 eV, the mean ε₂, smoothed by 0.1 eV, has peaks of 2.2 at 4.6 eV and 1.6 at 5.3 eV.", "A weaker band lies below the main absorption, and the onset at 1 per μm may be either's.", "The remaining notes are on the crystal's structure and ground state.", "Started from a learned potential's guess instead, DFT relaxes the crystal into another form, with space group P2/m and 15.89 Å³ per atom, which is 12 meV per atom lower, and which the energy above the hull doesn't count."]}, "run_times": {"this_property": ["HSE06 single point with band energies (24 atoms, 3×3×3 k-mesh, bands at 7 k-points, spin-polarised): 2.5 min on 16 vCPUs (Intel Xeon).", "r²SCAN single point with independent-particle optics (24 atoms, 120 k-points, 60-point k-mesh for the optics, 196 bands, k·p interpolation between the k-points, spin-polarised): 92 s on 16 vCPUs (Intel Xeon).", "r²SCAN single point with independent-particle optics (24 atoms, 120 k-points, 1 k-point for the optics, 46 empty bands, spin-polarised): 41 s on 16 vCPUs (Intel Xeon).", "Together these used 76 vCPU-minutes."]}}